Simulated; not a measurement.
{"formula": "Ca3Au2Bi3", "space_group": "Cmcm", "property": "plasma frequency and Fermi velocity", "method": {"name": "r²SCAN+rVV10", "program": "The DFT code and BoltzTraP2 26.3.1", "known_error": "In our tests on 28 metals, its plasma frequencies missed the measured ones by 13% in the median and were mostly too high, most of all in the magnets Fe and FeSn, at 1.7 and 2.6 times the measured."}, "notes": ["BoltzTraP2 interpolated the bands from 1571 irreducible k-points. The sums over the Fermi surface are at 300 K, without spin–orbit coupling. The plasma frequency is Drude's, unscreened. All electrons are taken to have one mean free path λ, which isn't calculated. Correlations that make electrons heavier are left out."], "values": {"plasma_frequency_eV": 2.77, "rms_fermi_velocity_1e5_m_per_s": 5.03, "resistivity_times_mean_free_path_1e-16_ohm_m2": 33.8, "lowest_plasma_frequency_eV": 2.74, "highest_plasma_frequency_eV": 2.79, "resistivity_times_mean_free_path_along_best_axis_1e-16_ohm_m2": 30.8, "resistivity_times_mean_free_path_along_worst_axis_1e-16_ohm_m2": 37.6}, "structure": {"cell": {"a": 4.553, "b": 11.875, "c": 16.236}, "sites": [["Ca", "4c", 0, 0.1782, 0.25], ["Ca", "8f", 0, 0.4265, 0.1048], ["Au", "8f", 0, 0.2572, 0.615], ["Bi", "4c", 0, 0.8975, 0.25], ["Bi", "8f", 0, 0.129, 0.0501]], "relaxed_in": "r²SCAN+rVV10", "starting_structure": "a calculated one from the Alexandria database"}, "ground_state": {"method": "r²SCAN+rVV10", "program": "dft", "energy_above_hull_meV_per_atom": 96, "magnetic_order": "none"}, "notes_on_the_results": {"notes": ["The plasma frequency is 2.79 eV along b, 2.78 along a and 2.74 along c, with a root mean square of 2.77. On their own k-mesh, these sums have 0.32 states per eV and atom at the Fermi level.", "The resistivity times λ is 30.8 × 10⁻¹⁶ Ω m² along a, 33.8 along b and 37.6 along c, with a harmonic mean of 33.8."]}, "run_times": {"this_property": ["r²SCAN+rVV10 single point with band energies, 10 runs (16 atoms, 120 k-points): from 24 s (bands at 42 k-points) to 2.1 min (bands at 612 k-points) on 16 vCPUs (Intel Xeon), summing to 13 min.", "BoltzTraP2, band interpolation and Boltzmann transport, 5 runs (16 atoms, 8 bands): from 3 s (238 irreducible k-points) to 12 s (1,571 irreducible k-points) on 4 vCPUs, summing to 27 s.", "Together these used 3.4 vCPU-hours."]}}